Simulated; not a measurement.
{"formula": "Y3ThP4", "space_group": "Cmmm", "property": "orbital make-up of the electronic states", "method": {"name": "r²SCAN, with Löwdin's projections of the states", "program": "our DFT code", "known_error": "In our tests on 61 crystals, our DFT code and VASP agreed within 0.05 eV on a centre and 1 point on a share nine times in ten, but another choice of orbitals often changes a share by 10 to 60% of itself, and typically moves a centre by 0.1 eV, or by 0.3 for an early metal's d and 0.7 for a metal's p."}, "notes": ["Our DFT code projects the states on free atoms' orbitals, made orthogonal by Löwdin's method, and our own script averages over energy, so counts and shares are approximate.", "A shell's centre is the mean energy of the middle 80% of its filled states, over all its element's atoms, and its marks are the means around their 10% and 90% points. Its count includes its share of the bonds, so a formally empty shell has one too.", "Energies are from the Fermi level, and states are counted down to −12 eV, or −17 for Y 4d, Th 6d and P 3p. A shell may have gaps between its marks, so its centre is a mean and needn't be a level. Weight in a distant band can pull a mark far out, and the centre too.", "Densities of states are of both spins, and are converged to about 5%, except beside narrow peaks and in dips. Those at the Fermi level are averaged over about 0.1 eV, so beside a steep edge they take in its tail.", "The rest of the states lies in shells that aren't named, such as most elements' outer s, or in no orbital, as between the atoms. Most metals' empty p shells aren't projected on, so their neighbours' counts and shares take in part of that weight.", "The d shells of Y and Th are wide enough to take in part of the neighbours' states, so their weight in the filled states and at the Fermi level can be too high.", "The f shell of Th is empty in the free atom, so its count is mixed in from other states, and its weight in the filled states and at the Fermi level depends much on the projection.", "These states are calculated without spin–orbit coupling, which would split Th 5f and Th 6d."], "structure": {"cell": {"a": 8.099, "b": 11.454, "c": 4.061}, "sites": [["Y", "2a", 0, 0, 0], ["Y", "4f", 0.25, 0.25, 0.5], ["Th", "2b", 0.5, 0, 0], ["P", "4h", 0.2457, 0, 0.5], ["P", "4i", 0, 0.2483, 0]], "relaxed_in": "r²SCAN", "starting_structure": "a calculated one from the Alexandria database"}, "values": {"filled_shells": {"Y 4d": {"electrons_per_atom": 1.9, "centre_eV": null, "lower_mark_eV": null, "upper_mark_eV": -1.3}, "Th 6d": {"electrons_per_atom": 2.6, "centre_eV": null, "lower_mark_eV": null, "upper_mark_eV": -1.3}, "Th 5f": {"electrons_per_atom": 0.6, "centre_eV": -2.32, "lower_mark_eV": -5.6, "upper_mark_eV": -0.7}, "P 3p": {"electrons_per_atom": 3.9, "centre_eV": -2.94, "lower_mark_eV": -4.3, "upper_mark_eV": -1.9}}, "states_at_the_fermi_level_per_eV_per_atom": 0.21, "mean_states_per_eV_per_atom_in_ranges_from_the_fermi_level": {"−1.5 to 0 eV": 0.11, "−0.3 to 0 eV": 0.19, "0 to 0.3 eV": 0.28, "0 to 1.5 eV": 0.46}, "shares_at_the_fermi_level_percent": {"Y 4d": 49, "Th 6d": 21, "P 3p": 15, "Th 5f": 9, "the rest": 5}, "states_at_the_fermi_level_per_eV_per_atom_of_its_element": {"Y 4d": 0.28, "Th 6d": 0.36, "Th 5f": 0.16, "P 3p": 0.063}}, "ground_state": {"method": "r²SCAN", "program": "our DFT code", "energy_above_hull_meV_per_atom": 2, "magnetic_order": "none"}, "notes_on_the_results": {"notes": ["Part of Y 4d lies far down, among the s bands, which pull its lower mark down to −9.2 eV, and can pull its centre too, which comes out at −3.35 eV, so neither is given as a value.", "Part of Th 6d lies far down, among the s bands, which pull its lower mark down to −9.9 eV, and can pull its centre too, which comes out at −3.77 eV, so neither is given as a value.", "Within 1.5 eV of the Fermi level the density of states, per eV and atom and averaged over about 0.1 eV, is highest (0.77) at the upper end of that range. Within 1.5 eV of the Fermi level it is lowest (0.040) at −1.05 eV."]}, "run_times": {"this_property": ["Our DFT code, r²SCAN single point with density of states (8 atoms, 324 k-points, 1,600-point k-mesh for the density of states): 27 s on 16 vCPUs (Intel Xeon)."]}}